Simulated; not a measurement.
{"property": "core-level binding energies and their shifts (XPS)", "surface": "α-cristobalite SiO₂(101) with 4.9 single silanols per nm²", "species": "What this step leaves on the surface.", "step": "First ligand exchange, on α-cristobalite SiO₂(101) with 4.9 single silanols per nm²: Cu(hfac)₂ binds at O–H and loses hfac as Hhfac", "equation": "O–H* + Cu(hfac)₂ → O–Cu(hfac)* + Hhfac", "notation": "A star marks what is bound to the surface. hfac is hexafluoroacetylacetonato.", "molecules": ["Cu(hfac)₂, bis(hexafluoroacetylacetonato)copper", "Hhfac, hexafluoroacetylacetone (enol)"], "structure_from": "r²SCAN+rVV10 in our DFT code relaxed it, after a search with a learned potential. In that functional the step's energy is +0.41 eV, where a negative one is downhill. That doesn't show that the step occurs, and the product may have lower forms.", "series": ["Core levels after a step on several surfaces: Cu(hfac)₂ binds at X–H and loses hfac as Hhfac, changing the surface", "Core levels after a step on α-cristobalite SiO₂(101) with 4.9 single silanols per nm²: M(hfac)₂ binds at O–H and loses hfac as Hhfac, changing the central atom M", "Core levels after a step on α-cristobalite SiO₂(101) with 4.9 single silanols per nm²: CuL₂ binds at O–H and loses L as HL, changing the ligand L", "Core levels after a step on α-cristobalite SiO₂(101) with 4.9 single silanols per nm²: a precursor of Cu binds at O–H and loses hfac as Hhfac, changing the rest of the precursor"], "slab": "The slab was cut from the bulk crystal, with two sheets of tetrahedra. Its lowest layers are held at the bulk's places, and their cut bonds are capped with H. Its top was annealed with the learned potential PET-MAD-S 1.6, and r²SCAN+rVV10 then chose among several forms. Here its cell has 66 O, 32 Si, 16 H, Cu, 6 F and 5 C in all, on 1.63 nm², which makes 0.61 of the added species per nm².", "definition": "A binding energy is the energy that takes one electron out of that atom's core shell, with the other electrons relaxed and the nuclei held, as in the main line of an X-ray photoelectron spectrum (XPS). It counts from the clean face's vacuum level, with the substrate's own lines held where they are on the clean face, as spectra are aligned in practice. A measured spectrum counts from the sample's Fermi level, and so lies several eV lower, so it's the distances between the lines here, the substrate's included, that compare with one. A shift is this line less the other, so that a positive one is a higher binding energy. Its initial-state part is the change in the depth of the shell's Kohn–Sham level without a hole, and its final-state part is the rest, which is negative where the hole is better screened. Satellites, multiplets and vibrations are left out.", "method": "Plane-wave PAW DFT in VASP 6.6.1, in r²SCAN, HSE06 and PBEsol, all on that one structure, with a cutoff of 450 eV, real-space projectors, Gaussian smearing of 0.05 eV, the Γ point, and the Coulomb kernel cut off across the vacuum. The PAW files are O, Si_GW, H, Cu, F and C. Each energy is the difference of two self-consistent total energies, with and without the hole (ΔSCF). The hole is spherical and has no spin, and the rest of the core is frozen. The runs are spin-polarised, with the total moment held at 1 μB. The electron leaves the slab. Our own classical correction turns the thin slab, with a hole in every cell, into a thick solid with one hole. It treats the hole as a charge in a layered dielectric (after Komsa and Pasquarello, Phys. Rev. Lett. 110, 095505, 2013), whose permittivity is the slab's own answer to a field in r²SCAN. With a hole the bands' fillings are held, with few or no empty bands, so VASP's warnings of too few bands and of their order are expected. The energy is minimised until a step gains under 3 meV, or for at most 21 steps (twice, if those still gain over 30), in PBEsol from the ground state's orbitals, and then in each other functional from the last one's. That aims at the state which grows out of the ground state, though where the hole pulls an empty level down, electrons can drift into it. Charges are Bader's, from critic2, and count the hole's own. They're only a rough guide to a shift, since a hole makes its atom's basin swell, and the border between two atoms of one element moves easily. So a species' gain of Bader electrons overstates what the hole draws from the slab, most of all where its atom is bonded to the surface. A bond here is a distance within about 0.4 Å of the sum of two covalent radii.", "scale": "The calculation gives only differences, so each functional is made to match one measured line of each element, which no shift depends on: Cu 2p3/2 at 932.7 eV from the Fermi level in copper (as given by the X-Ray Data Booklet), with HSE06 made to match r²SCAN on Cu(hfac)(vtms) gas instead; O 1s at 539.9 eV in H2O gas (as given by Ozaki et al., 2016); F 1s at 694.31 eV in HF gas (as given by Beach, 1985); C 1s at 290.84 eV in CH4 gas (as given by Wang and Chong, 2025); Si 2p3/2 at 107.1 eV in SiH4 gas (our estimate from the 107.3 eV that Ozaki et al., 2016 give for Si 2p, which we take for the doublet's centre). ", "known_errors": "Our lab check was on OH, water and small molecules on oxides, half of them on TiO₂. r²SCAN missed 14 measured shifts between two lines of one element in one sample by 0.30 eV on average, or 11% of their mean size (HSE06 by 0.31 eV and PBEsol by 0.29 eV), and by 1.1 at most, and had the right sign in 14 of the 14 of 0.2 eV or more. It missed 4 distances between lines of unlike elements by 0.34 eV on average, or 0.16% (HSE06 by 0.26 eV and PBEsol by 0.53 eV), and by 0.5 at most. That met our own marks. It had no case like this one, with such a species on this sort of substrate, so these values' errors may be larger. A transition metal's own line in a compound is less sure: r²SCAN missed 6 measured shifts of Ti, Cr, Fe and Co between gases by 0.45 eV on average, or 18% (HSE06 by 0.30 eV). The scale of Cu is set in a metallic crystal, and carries over to other materials less well. On such scales r²SCAN's binding energies of gases were off from measurements by -0.1 to +0.1 eV for Sn, -1.2 to -0.3 eV for Ti, -1.1 to -0.3 eV for Cr, +0.3 to +0.4 eV for Fe and +0.2 to +0.9 eV for Co (at most 0.3%), and no other element was tested. A distance between such a line and another element's has that error too, and shifts between like compounds should be surer. On the molecules by which we chose the PAW files, r²SCAN's shifts differed on average from those of all-electron PySCF, whose whole core relaxes, by 0.09 eV for Cu (16%; 3 molecules; 0.10 eV in the final-state part alone), 0.03 eV for O (2%; 8 molecules; 0.05 eV in the final-state part alone), 0.03 eV for F (3%; 8 molecules; 0.01 eV in the final-state part alone), 0.05 eV for C (1%; 10 molecules; 0.03 eV in the final-state part alone) and 0.18 eV for Si (7%; 6 molecules; 0.11 eV in the final-state part alone). In tests on a few insulators and semiconductors, a line moved by 0.03 eV on average and 0.16 at most with the holes twice as far apart, at the same coverage (21 holes, in PBEsol); by 0.03 eV on average and 0.10 at most with a thicker slab (9 holes, in PBEsol); by 0.01 eV on average and 0.08 at most with a finer k-mesh (15 holes, in PBEsol); by 0.03 eV on average and 0.13 at most with a cutoff of 600 eV and exact projectors (9 holes, in r²SCAN). Between our thin slabs of one compound, the distance of the substrate's own lines from each other varies by up to about 0.4 eV (0.7 in SrTiO₃). No shift of a surface species from a free molecule was checked against measurements, and such a one also has the error of the face's vacuum level. The lines are for this coverage, and include the field of the species in the other cells. In three PBEsol tests outside metals, a quarter of the coverage moved a line by 0.14 to 0.37 eV, or 14 to 27% of the species' change to the vacuum level. A line also depends on its structure: bonds 0.02 Å shorter moved one molecule's Hf 4f by 0.22 eV.", "substrate": {"about": "Its own lines are of a hole on one atom near the clean slab's middle, which is only 4 Å under its outermost atoms, moved by their initial-state shifts to the mean of that element's atoms there.", "binding_energy_eV": {"Si 2p3/2": {"r²SCAN": 108.64, "HSE06": 108.69, "PBEsol": 108.4}, "O 1s": {"r²SCAN": 537.97, "HSE06": 537.95, "PBEsol": 537.94}}, "electronic_permittivity_in_the_slab's_middle_in_r²SCAN": 2.2, "change_of_the_vacuum_level_from_the_clean_face's_in_r²SCAN_eV": -0.32}, "lines": [{"line": "Cu 2p3/2", "atom": "Cu1", "which_is": "Cu in C5HCuF6O2, bonded to 2 O, and to O of the surface", "atoms_like_it_with_itself": 1, "bond_lengths_ang": {"O": [1.87, 1.92], "surface O": [1.78]}, "height_over_the_clean_face's_outermost_heavy_atom_ang": 1.0, "doubt": "Its energy was slow to settle, probably as electrons drifted into a level that the hole pulls down. So every functional's value may include some or all of that transfer, and a measured line may be split, or lie higher. The atom has a moment, so its measured line is split by the hole's spin, and this is only about the mean of those parts. The functionals differ by over 1 eV, which is far more than usual.", "binding_energy_eV": {"r²SCAN": 939.73, "HSE06": 940.43, "PBEsol": 939.39}, "shifts": [{"from": "free Cu(hfac)(vtms)'s Cu bonded to 2 O and 2 C", "eV": {"r²SCAN": 0.05, "HSE06": 0.75, "PBEsol": -0.32}, "initial-state_part_in_r²SCAN_eV": 2.0, "final-state_part_in_r²SCAN_eV": -1.95}], "in_r²SCAN": {"bader_charge_without_and_with_the_hole_e": [1.18, 1.43], "species'_gain_of_bader_electrons_with_the_hole": 0.46, "moment_without_and_with_the_hole_muB": [0.64, 0.02], "correction_for_the_hole's_images_already_included_eV": 2.12}}, {"line": "O 1s", "atom": "O2", "which_is": "O in C5HCuF6O2, bonded to C and Cu", "atoms_like_it_with_itself": 2, "bond_lengths_ang": {"C": [1.26], "Cu": [1.87]}, "height_over_the_clean_face's_outermost_heavy_atom_ang": 2.4, "binding_energy_eV": {"r²SCAN": 538.75, "HSE06": 538.82, "PBEsol": 538.67}, "shifts": [{"from": "the substrate's own line", "eV": {"r²SCAN": 0.77, "HSE06": 0.87, "PBEsol": 0.73}, "initial-state_part_in_r²SCAN_eV": 1.68, "final-state_part_in_r²SCAN_eV": -0.91}, {"from": "free H2O's O bonded to 2 H", "eV": {"r²SCAN": -1.15, "HSE06": -1.08, "PBEsol": -1.23}, "initial-state_part_in_r²SCAN_eV": 2.27, "final-state_part_in_r²SCAN_eV": -3.42}], "in_r²SCAN": {"bader_charge_without_and_with_the_hole_e": [-1.12, -0.69], "species'_gain_of_bader_electrons_with_the_hole": 0.29, "correction_for_the_hole's_images_already_included_eV": 2.25}}, {"line": "F 1s", "atom": "F3", "which_is": "F in C5HCuF6O2, bonded to C", "atoms_like_it_with_itself": 6, "bond_lengths_ang": {"C": [1.34]}, "height_over_the_clean_face's_outermost_heavy_atom_ang": 4.9, "binding_energy_eV": {"r²SCAN": 694.22, "HSE06": 694.33, "PBEsol": 694.1}, "shifts": [{"from": "free HF's F bonded to H", "eV": {"r²SCAN": -0.09, "HSE06": 0.02, "PBEsol": -0.21}, "initial-state_part_in_r²SCAN_eV": 2.06, "final-state_part_in_r²SCAN_eV": -2.15}], "in_r²SCAN": {"bader_charge_without_and_with_the_hole_e": [-0.65, 0.08], "species'_gain_of_bader_electrons_with_the_hole": 0.15, "range_of_the_like_atoms'_initial-state_shifts_from_this_one_eV": [-0.04, 0.1], "correction_for_the_hole's_images_already_included_eV": 2.47}}, {"line": "C 1s", "atom": "C4", "which_is": "C in C5HCuF6O2, bonded to 3 F and C", "atoms_like_it_with_itself": 2, "bond_lengths_ang": {"F": [1.34, 1.34, 1.34], "C": [1.54]}, "height_over_the_clean_face's_outermost_heavy_atom_ang": 4.0, "binding_energy_eV": {"r²SCAN": 298.52, "HSE06": 298.87, "PBEsol": 298.23}, "shifts": [{"from": "free CH4's C bonded to 4 H", "eV": {"r²SCAN": 7.68, "HSE06": 8.03, "PBEsol": 7.39}, "initial-state_part_in_r²SCAN_eV": 8.68, "final-state_part_in_r²SCAN_eV": -1.0}], "in_r²SCAN": {"bader_charge_without_and_with_the_hole_e": [1.89, 0.91], "species'_gain_of_bader_electrons_with_the_hole": 0.18, "correction_for_the_hole's_images_already_included_eV": 2.4}}, {"line": "C 1s", "atom": "C5", "which_is": "C in C5HCuF6O2, bonded to O and 2 C", "atoms_like_it_with_itself": 2, "bond_lengths_ang": {"O": [1.26], "C": [1.39, 1.54]}, "height_over_the_clean_face's_outermost_heavy_atom_ang": 3.0, "doubt": "Its energy was slow to settle, probably as electrons drifted into a level that the hole pulls down. So every functional's value may include some or all of that transfer, and a measured line may be split, or lie higher. ", "binding_energy_eV": {"r²SCAN": 293.75, "HSE06": 294.17, "PBEsol": 293.52}, "shifts": [{"from": "free CH4's C bonded to 4 H", "eV": {"r²SCAN": 2.91, "HSE06": 3.32, "PBEsol": 2.68}, "initial-state_part_in_r²SCAN_eV": 5.08, "final-state_part_in_r²SCAN_eV": -2.17}], "in_r²SCAN": {"bader_charge_without_and_with_the_hole_e": [0.77, -0.25], "species'_gain_of_bader_electrons_with_the_hole": 0.27, "correction_for_the_hole's_images_already_included_eV": 2.27}}, {"line": "C 1s", "atom": "C6", "which_is": "C in C5HCuF6O2, bonded to H and 2 C", "atoms_like_it_with_itself": 1, "bond_lengths_ang": {"H": [1.08], "C": [1.39, 1.39]}, "height_over_the_clean_face's_outermost_heavy_atom_ang": 2.9, "binding_energy_eV": {"r²SCAN": 291.14, "HSE06": 291.26, "PBEsol": 291.06}, "shifts": [{"from": "free CH4's C bonded to 4 H", "eV": {"r²SCAN": 0.3, "HSE06": 0.42, "PBEsol": 0.22}, "initial-state_part_in_r²SCAN_eV": 2.39, "final-state_part_in_r²SCAN_eV": -2.09}], "in_r²SCAN": {"bader_charge_without_and_with_the_hole_e": [0.15, -1.25], "species'_gain_of_bader_electrons_with_the_hole": 0.23, "correction_for_the_hole's_images_already_included_eV": 2.27}}, {"line": "O 1s", "atom": "O7", "which_is": "surface O bonded to Si, and to Cu of the species", "atoms_like_it_with_itself": 1, "bond_lengths_ang": {"Si": [1.6], "species Cu": [1.78]}, "height_over_the_clean_face's_outermost_heavy_atom_ang": -0.2, "binding_energy_eV": {"r²SCAN": 536.35, "HSE06": 536.42, "PBEsol": 536.38}, "shifts": [{"from": "the substrate's own line", "eV": {"r²SCAN": -1.62, "HSE06": -1.53, "PBEsol": -1.56}, "initial-state_part_in_r²SCAN_eV": -0.64, "final-state_part_in_r²SCAN_eV": -0.98}], "in_r²SCAN": {"bader_charge_without_and_with_the_hole_e": [-1.39, -0.82], "moment_without_and_with_the_hole_muB": [0.12, 0.01], "correction_for_the_hole's_images_already_included_eV": 2.11}}], "agreement_of_the_functionals": {"shifts_whose_sign_they_agree_on": 6, "shifts_whose_sign_they_disagree_on": 1, "other_shifts_within_0.1_eV_of_zero_in_one_or_more": 1, "their_mean_span": "0.40 eV, or 22% of the shifts' mean size"}, "clean_face's_top_atoms'_binding_energies_in_r²SCAN_eV": ["O bonded to H and Si, 0.3 Å deep: 538.52", "O bonded to 2 Si, 1.3 Å deep: 538.13", "O bonded to 2 Si, 1.9 Å deep: 538.04", "O bonded to 2 Si, 2.9 Å deep: 537.98"], "structure": {"about": "In Å, with z along the outward normal. The atoms with lines are numbered, and the rest of the species and the slab's nearest atoms follow.", "cell_ang": [[12.857, 0.0, 0.0], [-2.052, 12.692, 0.0], [0.0, 0.0, 24.0]], "atoms": ["Cu1 0.00 0.00 0.00", "O2 0.96 -0.65 1.46", "F3 1.90 -1.43 3.93", "C4 2.69 -0.83 3.02", "C5 1.84 0.02 2.06", "C6 2.12 1.38 1.93", "O7 -1.28 -0.31 -1.20", "F 0.62 4.43 1.10", "C 1.72 3.68 0.97", "F 2.62 4.07 1.88", "F 2.24 3.91 -0.25", "C 1.37 2.19 1.09", "O 0.41 1.85 0.34", "F 3.33 -1.78 2.33", "F 3.60 -0.10 3.68", "H 2.92 1.82 2.51", "Si -1.41 -0.87 -2.69", "H -0.92 2.90 -0.42", "O 2.20 -0.08 -1.03", "O -0.87 0.22 -3.77", "O -0.54 -2.24 -2.87", "O -2.92 -1.31 -3.06", "O -1.63 3.36 -0.90", "H 2.44 -1.02 -1.04", "O 2.51 5.15 -2.98", "O 1.14 1.61 -2.72", "O -0.01 5.01 -2.27", "O 4.30 6.21 -1.29", "O 3.73 1.74 -2.29", "Si -0.05 1.61 -3.82", "Si 4.06 5.50 -2.74", "Si 2.47 0.74 -2.43"]}, "run_times": ["the ground state of a slab in VASP, in PBEsol and then r²SCAN and then HSE06, with its answer to a field (126 atoms): 2,942 s on 16 vCPUs (Intel Xeon).", "a core hole of a slab in VASP, in PBEsol and then r²SCAN and then HSE06, 7 runs (126 atoms): 1,739 to 3,313 s each on 16 vCPUs (AMD EPYC, Intel Xeon)."]}